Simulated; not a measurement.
{"formula": "Pd2CuIn", "space_group": "I4/mmm", "property": "relaxed structure and formation energy", "method": {"name": "r²SCAN", "program": "dft", "known_error": "On alloys and other crystals with few anions or none in our tests, it missed measured formation enthalpies by 0.05 eV per atom and volumes by 1.5% on average. Its competing phases and elements may have used one too. Put on one zero, their energies agreed within 0.13 meV per atom in nine of ten, but about one magnetic run in fifty ended in another state."}, "notes": ["A learned potential took the relaxation's first steps, and DFT finished it. No distortion of lower symmetry was looked for, except any that an order of spins or orbitals brings, so the crystal may be unstable against one.", "The hull is built from a list of measured and predicted phases of these elements, in the same method. Most of those were relaxed by a learned potential and then loosely by DFT, which in a few left the potential's cell as it was.", "In our tests the cohesive energies of 22 transition metals missed by 0.4 eV per atom on average, and a compound carries its elements' errors in proportion.", "The states at the Fermi level are averaged over about 0.1 eV."], "structure": {"cell": {"a": 4.095, "c": 7.264}, "sites": [["Pd", "4d", 0, 0.5, 0.25], ["Cu", "2a", 0, 0, 0], ["In", "2b", 0, 0, 0.5]], "relaxed_in": "r²SCAN", "before_relaxation": {"source": "a calculated one from the Open Quantum Materials Database", "space_group": "I4/mmm", "cell": {"a": 4.155, "c": 7.325}, "sites": [["Pd", "4d", 0, 0.5, 0.25], ["Cu", "2a", 0, 0, 0], ["In", "2b", 0, 0, 0.5]]}}, "values": {"formation_energy_eV_per_atom": -0.443, "energy_above_hull_meV_per_atom": 0, "cohesive_energy_eV_per_atom": 4.07, "band_gap_eV": 0.0, "states_at_fermi_level_per_eV_per_atom": 0.24, "unenhanced_sommerfeld_coefficient_mJ_per_K2_per_mol_of_atoms": 0.56, "density_g_per_cm3": 10.67, "volume_Å3_per_atom": 15.23, "magnetic_order": "none", "dimensions_of_bonding": 3, "is_polar": false, "nearest_neighbours_Å": {"Pd–Cu": 2.74, "Pd–In": 2.74}, "neighbours": {"Pd": "4 Cu at 2.74 Å, 4 In at 2.74 Å and 4 Pd at 2.90 Å [cuboctahedron]", "Cu": "8 Pd at 2.74 Å and 4 In at 2.90 Å [cuboctahedron]", "In": "8 Pd at 2.74 Å and 4 Cu at 2.90 Å [cuboctahedron]"}, "lowest_mixture_of_other_formulas": [{"formula": "Pd2In", "space_group": "Pnma", "share_of_atoms": 0.75, "formation_energy_eV_per_atom": -0.566, "structure_is_from": "the Materials Project"}, {"formula": "Cu", "share_of_atoms": 0.25}], "energy_above_that_mixture_meV_per_atom": -18}, "notes_on_the_results": {"notes": ["The formation energy is relative to fcc Pd (ferromagnetic in r²SCAN, unlike the real metal; the moments lower it by about 10 meV per atom), fcc Cu and tetragonal In.", "Learned potentials relaxed some other structures of this formula and put them higher, and DFT didn't calculate them, so one may still be lower. The nearest are in space groups P4/mmm and Fm-3m, and are estimated to lie about 20 and 25 meV per atom higher.", "The relaxed crystal is itself among the listed phases, one from OQMD.", "No lower state came from starting with parallel spins."]}, "run_times": {"relaxation_and_ground_state": ["The learned potential PET-MAD, first guess at the structure, which DFT may not use (4 atoms): 11 s on 4 vCPUs (Intel Xeon).", "r²SCAN single point, 4 runs (4 atoms): from 6 s (144 k-points, spin-polarised) to 10 s (600 k-points, light settings) on 4 vCPUs (AMD EPYC), summing to 33 s.", "r²SCAN relaxation (4 atoms, 600 k-points, 7 steps): 12 s on 4 vCPUs (AMD EPYC).", "r²SCAN relaxation (4 atoms, 3,456 k-points, 6 steps): 13 s on 16 vCPUs (AMD EPYC).", "r²SCAN single point with band energies (4 atoms, 800 k-points, bands at 301 k-points): 18 s on 4 vCPUs (AMD EPYC).", "Together these used 8.4 vCPU-minutes."]}}